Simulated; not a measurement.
{"formula": "Sc3IrGa2", "space_group": "P4/mmm", "property": "Mössbauer parameters", "of": {"nucleus": "193Ir"}, "method": {"name": "r²SCAN", "program": "dft", "known_error": "These runs use's own PAW data, which differ from the ground state's."}, "notes": ["Spin–orbit coupling is left out, which can move the gradients at and beside Ir. In our tests it moved some heavy elements' by next to nothing, and Bi's in Bi₂Se₃ by over half."], "values": {"sites": {"Ir": {"isomer_shift_mm_per_s": 1.36, "quadrupole_splitting_mm_per_s": -0.78, "Vzz_1e21_V_per_m2": -5.08, "asymmetry": 0, "Vzz_axis": "along c"}}}, "structure": {"cell": {"a": 3.308, "c": 9.836}, "sites": [["Sc", "1a", 0, 0, 0], ["Sc", "2g", 0, 0, 0.3438], ["Ir", "1d", 0.5, 0.5, 0.5], ["Ga", "2h", 0.5, 0.5, 0.172]], "relaxed_in": "r²SCAN", "starting_structure": "a calculated one from the Alexandria database"}, "ground_state": {"method": "r²SCAN", "program": "dft", "energy_above_hull_meV_per_atom": 22, "magnetic_order": "none"}, "notes_on_the_results": {"notes": ["The parameters are for atoms at rest. Velocities are for the γ ray of 73 keV. The splitting has the sign of eQVzz, for the ground level's tabulated quadrupole moment Q of +751 mb (Stone, IAEA, INDC(NDS)-0833, 2021).", "At Ir, a coarser mesh of k-points changes the quadrupole splitting by 0.04 mm/s.", "By Löwdin's projections in the DFT code, Ir's d orbitals hold 8.09 electrons, and dxy + dx²−y² − (dxz + dyz)/2 − dz² is +0.01, with z along the axis of Vzz. These counts move charge from anions to cations, so they compare only between sites with like neighbours, and to about 0.03 electron. A positive imbalance makes Vzz more positive, but uneven p orbitals, which aren't counted, often outweigh it.", "The isomer shift is against Ir metal, from the density at the nucleus by a straight line that is fitted to the measured shifts of 7 sites. So few sites make the known error itself unsure, and five of them are complex ions, which we calculated in salts of our own choice."]}, "run_times": {"this_property": ["r²SCAN single point with electric field gradients (6 atoms, 3,888 k-points): 96 s on 4 vCPUs (Intel Xeon).", "r²SCAN single point with electric field gradients on a coarser k-mesh as a check (6 atoms, 1,800 k-points): 17 s on 4 vCPUs (Intel Xeon).", "r²SCAN single point (6 atoms, 864 k-points): 16 s on 4 vCPUs (AMD EPYC).", "Together these used 8.6 vCPU-minutes."]}}